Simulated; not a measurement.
{"formula": "C12H9ClN2O", "space_group": "P-1", "property": "effective masses", "method": {"name": "r²SCAN+rVV10 without spin–orbit coupling or phonons, as the bare bands' conductivity masses, averaged over each edge's carriers at 300 K", "program": "The DFT code and BoltzTraP2 26.3.1"}, "notes": ["A carrier's mass is the harmonic mean over directions.", "The distance to the next band is the least at one k-point, among the states within 0.1 eV of the edge.", "A density-of-states mass gives the effective density of states at 300 K, and can lie under the conductivity mass where a band isn't parabolic.", "Coordinates of k are in the reciprocal axes of the conventional cell.", "The remaining notes are on the crystal's structure and ground state.", "In a crystal of molecules, the gap in r²SCAN+rVV10 was typically 35 to 45% narrower than by G₀W₀ in our tests."], "structure": {"cell": {"a": 6.093, "b": 7.926, "c": 10.606, "alpha": 89.84, "beta": 87.47, "gamma": 78.25}, "sites": [["C", "2i", -0.0085, 0.0343, 0.2442], ["C", "2i", 0.0603, 0.9313, 0.3471], ["C", "2i", 0.0869, 0.4426, 0.3127], ["C", "2i", 0.1047, 0.4648, 0.7412], ["C", "2i", 0.1028, 0.6356, 0.1018], ["C", "2i", 0.1097, 0.7427, 0.9857], ["C", "2i", 0.1511, 0.0762, 0.1573], ["C", "2i", 0.2943, 0.4475, 0.255], ["C", "2i", 0.2871, 0.8711, 0.3634], ["C", "2i", 0.3039, 0.5479, 0.1485], ["C", "2i", 0.3793, 0.0139, 0.1755], ["C", "2i", 0.4476, 0.9119, 0.2781], ["H", "2i", 0.0631, 0.101, 0.5853], ["H", "2i", 0.0719, 0.3665, 0.3965], ["H", "2i", 0.1846, 0.9159, 0.7682], ["H", "2i", 0.2252, 0.2092, -0.0021], ["H", "2i", 0.2702, 0.4663, 0.6991], ["H", "2i", 0.3759, 0.1373, 0.7093], ["H", "2i", 0.4471, 0.3722, 0.291], ["H", "2i", 0.4617, 0.5579, 0.1013], ["H", "2i", 0.5037, 0.0503, 0.1104], ["O", "2i", 0.2886, 0.7566, 0.9328], ["N", "2i", 0.0987, 0.3714, 0.8455], ["N", "2i", 0.0965, 0.1807, 0.0526], ["Cl", "2i", 0.3754, 0.7407, 0.4915]], "relaxed_in": "r²SCAN+rVV10", "starting_structure": "a measured one from the Crystallography Open Database"}, "values": {"electron_mass_mₑ": 4.0, "electron_masses_by_direction_mₑ": {"at 5° from [01−1]": 2.7, "at 27° from [1−1−1]": 4.5, "at 24° from [110]": 6.0}, "electron_density_of_states_mass_mₑ": 3.2, "effective_density_of_conduction_states_at_300_K_per_cm3": 1.4e+20, "conduction_bottom_at": "zone-boundary point k = (0.5, 0.5, 0.5)", "distance_to_the_next_conduction_band_eV": 0.16, "hole_mass_mₑ": 4.8, "hole_masses_by_direction_mₑ": {"at 9° from [1−11]": 2.2, "at 22° from [011]": 7.2, "at 17° from the normal to the bc plane": 29}, "hole_density_of_states_mass_mₑ": 7.5, "effective_density_of_valence_states_at_300_K_per_cm3": 5.1e+20, "valence_top_at": "near k = (0.43, 0.22, −0.42)", "distance_to_the_next_valence_band_eV": 0.08}, "ground_state": {"method": "r²SCAN+rVV10", "program": "dft", "energy_above_hull_meV_per_atom": 257, "magnetic_order": "none"}, "notes_on_the_results": {"notes": ["The remaining notes are on the crystal's structure and ground state.", "Its volume ends 8% smaller than in the measured structure from which it began. The calculation leaves out thermal and zero-point expansion."], "on_the_method": {"known_error": "We have no test on crystals of molecules or on bands as narrow as its electrons' and holes', whose masses depend strongly on the functional, and whose real carriers often hop as small polarons."}}, "run_times": {"this_property": ["r²SCAN+rVV10 single point with band energies, 6 runs (50 atoms, 24 k-points): from 8 s (bands at 1 k-point) to 40 s (bands at 320 k-points) on 16 vCPUs (AMD EPYC), summing to 2.5 min.", "BoltzTraP2, band interpolation and Boltzmann transport (50 atoms, 4 bands, 589 irreducible k-points): 5 s on 4 vCPUs (Intel Xeon).", "Together these used 40 vCPU-minutes."]}}